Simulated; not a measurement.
{"formula": "La4Pd2Ag5", "space_group": "P2/m", "property": "electric field gradients and quadrupole couplings", "method": {"name": "r²SCAN", "program": "our DFT code", "known_error": "In our tests on 74 crystals, 83 quadrupole couplings of various elements lay typically 10% from the measured ones, and within 25% four times in five, though small ones can be far off."}, "notes": ["The gradients are for atoms at rest. Vzz is the tensor's principal value of largest size. A coupling is the size of eQVzz/h, for the isotope's tabulated quadrupole moment Q (Stone, IAEA, INDC(NDS)-0833, 2021). A site's number counts its element's sites in the structure's order.", "The gradient at Pd is what is left of large parts that cancel. In our repeats of gradients over 0.3 × 10²¹ V/m² that passed our other checks, our DFT code's and VASP's sizes differed by over a quarter at 3 of 36 sites of Pd and 12 of 55 of Pt."], "caution": "Some of these results are doubtful; see the notes after them.", "structure": {"cell": {"a": 7.491, "b": 3.99, "c": 9.215, "beta": 94.67}, "sites": [["La", "2m", 0.2556, 0, 0.5725], ["La", "2m", 0.3067, 0, 0.1381], ["Pd", "2n", 0.4279, 0.5, 0.3564], ["Ag", "1b", 0, 0.5, 0], ["Ag", "2n", 0.0453, 0.5, 0.3164], ["Ag", "2n", 0.3227, 0.5, 0.8589]], "relaxed_in": "r²SCAN", "starting_structure": "a calculated one from the Alexandria database"}, "values": {"sites": {"La1": {"Vzz_1e21_V_per_m2": -2.68, "asymmetry": 0.66, "Vzz_axis": "along b", "isotope": "139La", "quadrupole_coupling_size_MHz": 13.4, "highest_NQR_line_MHz": 2.73}, "La2": {"Vzz_1e21_V_per_m2": -3.26, "asymmetry": 0.61, "Vzz_axis": "along b", "isotope": "139La", "quadrupole_coupling_size_MHz": 16.2, "highest_NQR_line_MHz": 3.34}, "Pd": {"Vzz_1e21_V_per_m2": 12.7, "asymmetry": 0.72, "isotope": "105Pd", "quadrupole_coupling_size_MHz": 203, "highest_NQR_line_MHz": 56.4}, "Ag1": {"Vzz_1e21_V_per_m2": -12.1, "asymmetry": 0.65}, "Ag2": {"Vzz_1e21_V_per_m2": 6.76, "asymmetry": 0.89}, "Ag3": {"Vzz_1e21_V_per_m2": -9.82, "asymmetry": 0.76}}}, "ground_state": {"method": "r²SCAN", "program": "our DFT code", "energy_above_hull_meV_per_atom": 62, "magnetic_order": "none"}, "notes_on_the_results": {"notes": ["At Pd, Ag1, Ag2 and Ag3, a coarser mesh of k-points may change the gradient by up to a quarter, or by 0.04 × 10²¹ V/m² where it is small.", "Where the asymmetry is near 1, Vzz's sign and axis say little."]}, "run_times": {"this_property": ["Our DFT code, r²SCAN single point with electric field gradients, 2 runs (11 atoms): 20 s (320 k-points) and 29 s (672 k-points) on 16 vCPUs (AMD EPYC)."]}}